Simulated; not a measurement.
{"formula": "LaZn4", "space_group": "I4/mmm", "property": "optical response and colour of a metal", "method": {"name": "r²SCAN", "program": "dft", "known_error": "In our tests on 21 metals, its reflectance near 633 nm missed the measured one by 4 percentage points in the median, but by 19 to 28 in copper, TiN and AuAl₂, and in an earlier test by 38 in VN."}, "notes": ["The spectrum is that of independent particles, without local fields or spin–orbit coupling. The free electrons' damping isn't calculated, but taken as 0.1 eV. The transitions between bands are smeared by 0.1 eV, and their lifetimes, which would smooth peaks and dips, are left out.", "A reflectance is a flat surface's at normal incidence, and the colour is that of its mirror reflection in daylight. They and ε are means over polarisations. The film is free-standing and has that mean ε, and the sunlight is AM1.5G. The sphere is far smaller than the wavelength, and a value for a range is a mean over photon energy.", "r²SCAN misplaces the f levels of La, so the transitions from or to them are unreliable.", "The lowest plasmon is taken as the first energy at which ε₁ rises through zero with an ε₂ under 2, or under 5 if that zero is sharp. The strongest peak of energy loss can lie far higher. Over 8 eV ε₁ often grazes zero, so the plasmon can be many eV wide, and another zero could have counted. Its energy hasn't been tested against measurement.", "The remaining notes are on the crystal's structure and ground state.", "A measured crystal that otherwise matches it is reported with a distortion to a lower symmetry, which the calculated one lacks."], "values": {"unscreened_plasma_energy_of_free_electrons_eV": 5.17, "least_unscreened_plasma_energy_over_polarisations_eV": 4.84, "polarisation_of_plasmon_and_onset": "none, as they are those of the mean ε", "lowest_plasmon_eV": 12.4, "interband_onset_eV": null, "reflectance_percent": {"450 nm": 58, "550 nm": 56, "633 nm": 61, "650 nm": 61}, "permittivity_at_633_nm": {"ε1": -5.4, "ε2": 17}, "interband_ε2": {"0.5 eV": 73, "0.75 eV": 51, "1 eV": 32, "1.25 eV": 25, "1.5 eV": 19, "2 eV": 16, "3 eV": 7.3, "5 eV": 7.9}, "plasmonic_quality_−ε1/ε2_at_633_nm": 0.32, "colour_CIELAB": {"L*": 81, "a*": 2, "b*": 0, "C*": 2}, "sunlight_absorbed_by_an_opaque_piece_percent": 34, "daylight_through_a_10_nm_film_percent": 28, "width_of_hyperbolic_range_eV": 0.0, "absorption_of_a_small_sphere_in_water_um2_per_um3": {"400 to 700 nm": 23, "700 to 1350 nm": 5.1}, "mean_interband_ε2_from_800_to_2500_nm": 37}, "structure": {"cell": {"a": 4.367, "c": 10.155}, "sites": [["La", "2a", 0, 0, 0], ["Zn", "4d", 0, 0.5, 0.25], ["Zn", "4e", 0, 0, 0.3787]], "relaxed_in": "r²SCAN", "starting_structure": "a calculated one from the Alexandria database"}, "ground_state": {"method": "r²SCAN", "program": "dft", "energy_above_hull_meV_per_atom": 7, "magnetic_order": "none"}, "notes_on_the_results": {"notes": ["The free electrons' plasma energy is 5.17 eV (5.3 across c and 4.8 along c). The mean ε₁ first rises through zero at 3.34 eV, but with an ε₂ of 7.3 that is too damped to count as a plasmon. The lowest zero that is sharp, or has little loss, is the plasmon at 12.40 eV.", "Up to 8 eV, the mean ε₂ of the transitions between bands has a local peak of 11 at 4.0 eV. It is already over 1 at 0.3 eV, the lowest energy that is looked at, so no onset is given. A clear window, in which it stays under 1 just above the plasmon, is looked for only where the plasmon lies under 5 eV.", "At 633 nm, depending on the polarisation, it reflects 58% across c and 68% along c, a contrast of 10 points.", "Between 0.5 and 5 eV, a small sphere of it in water absorbs with its most prominent peak at 3.08 eV, where its cross-section for each volume is 50 μm² per μm³ and ε is −2.6 + 5.5i for the polarisation that absorbs most. By 5 eV that cross-section has risen further, to 63. The sphere's plasmon needs ε₁ near −3.5 and a small ε₂.", "From 3.26 eV to 4.00 eV, ε₁ is negative for one polarisation and positive for another. But to count as hyperbolic it has to be larger in size than ε₂ in both, and no such range is 0.05 eV wide. Within that stretch it comes nearest at 3.38 eV, where ε is 1.1 + 7.0i across c and −1.4 + 8.5i along c.", "The remaining notes are on the crystal's structure and ground state.", "The crystal lies 7 meV per atom above another structure of this formula, a measured one (COD 2018489) in space group Cmcm."]}, "run_times": {"this_property": ["r²SCAN single point with independent-particle optics (5 atoms, 600 k-points, 72 bands, k·p interpolation between the k-points): 45 s on 4 vCPUs (AMD EPYC)."]}}